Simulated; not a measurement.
{"formula": "LiCrSnF6", "space_group": "P312", "property": "Bader charges", "method": {"name": "r²SCAN+U (U = 1 eV on Cr), with Bader's analysis of the density", "program": "our DFT code", "known_error": "In our tests on over 100 crystals, our DFT code's and VASP's mean charges of an element differed by 0.01 e in the median, and by about 0.3 e at most, in perchlorates, where our DFT code's match a calculation with all the electrons."}, "notes": ["A Bader charge is not an oxidation state: in a salt it's usually smaller, and in an alloy it also counts how the atoms share the space.", "Our own script averages the atoms' charges, and gives any maximum of the density on a bond between two like atoms of a non-metal or metalloid to those atoms.", "The values leave out spin–orbit coupling.", "The remaining notes are on the crystal's structure and ground state.", "In our tests on five chlorides and bromides, the gap in r²SCAN with a U was up to 1.5 eV too narrow. We have tested no fluoride, whose gap may be several eV too narrow.", "r²SCAN+U can choose the wrong magnetic order, or give one to a crystal that really has none."], "caution": "The crystal's structure or ground state is in some doubt; see the notes after the results.", "values": {"mean_charges_e": {"Li": 0.92, "Cr": 2.05, "Sn": 1.73, "F": -0.78}, "mean_basin_volumes_Å3": {"Li": 2.9, "Cr": 7.5, "Sn": 19.9, "F": 14.8}}, "structure": {"cell": {"a": 5.161, "c": 5.166}, "sites": [["Li", "1a", 0, 0, 0], ["Cr", "1c", "1/3", "2/3", 0], ["Sn", "1f", "2/3", "1/3", 0.5], ["F", "6l", 0.0384, 0.3487, 0.7915]], "relaxed_in": "r²SCAN+U (U = 1 eV on Cr)", "starting_structure": "a calculated one from the Alexandria database"}, "ground_state": {"method": "r²SCAN+U", "program": "our DFT code", "energy_above_hull_meV_per_atom": 24, "magnetic_order": "ferromagnetic", "kind_of_order_is_decided_in_this_method": false}, "notes_on_the_results": {"notes": ["The remaining notes are on the crystal's structure and ground state.", "The magnetic order is undecided, since the lowest states are too close to rank with confidence.", "The gap depends on the order: in r²SCAN+U and on the same k-points, another state, with opposed spins and no net moment, has a gap that is 0.34 eV wider."]}, "run_times": {"this_property": ["Our DFT code, r²SCAN+U single point with Bader charges (9 atoms, 8×8×8 k-mesh, spin-polarised): 72 s on 4 vCPUs (Intel Xeon)."]}}